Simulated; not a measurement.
{"property": "capture of carriers at a defect's level", "host": "4H-SiC", "formula": "SiC", "space_group": "P6_3mc", "defect": "Sc on a site of Si next to Si on a site of C", "symbol": "Sc_Si–Si_C", "level": "(0/-1)", "lies_on": "the quasi-cubic site of C and the quasi-cubic site of Si", "series": ["Capture at the levels of Sc_Si–Si_C in 4H-SiC", "Capture at the (0/-1) level of Sc_Si in 4H-SiC, alone and with a neighbouring defect", "Capture at the (0/-1) level of Si_C in 4H-SiC, alone and with a neighbouring defect"], "method": "Every value is calculated by DFT, and not measured, in our plane-wave PAW DFT code. Each is under its method's name: the screened hybrid HSE06; DD-r²SCAN, which is r²SCAN with a share of 1/ε∞ = 0.151 of unscreened exact exchange; the middle-range hybrid HISS; or plain r²SCAN, whose gap is too narrow. The cell has 160 sites, on r²SCAN's lattice, with a shifted 2×2×2 k-mesh and smooth cutoffs centred on 390 eV (HSE06, DD-r²SCAN, HISS and r²SCAN). Each charge's start came from a search of many sites, shapes and spins in r²SCAN and HSE06, on an earlier build. HSE06 relaxed those starts. To find two states that a downhill path joins, one charge's structure is then given the other charge and relaxed. Each method relaxed both states at those spins, and followed each along the line through the minima, with closed shells kept unpolarised. Lower electronic states were searched for at both minima's structures, and not at the other points. The points take a looser SCF tolerance than the default, which moved a test's energy by under 0.2 meV. Where the carrier leaves its orbital on the defect, the difference of the two curves is extended as a straight line. Levels have Kumagai and Oba's correction (Phys. Rev. B 89, 195205), and count from that method's own band edges. The ions beyond the cell are added, as a second vibration that a point charge displaces, to the relaxation energies, Huang–Rhys factors, light, barriers and cross-sections. Cross-sections follow Alkauskas, Yan and Van de Walle (Phys. Rev. B 90, 075202), on each method's anharmonic curves. All take HSE06's electron–phonon coupling with the bands within 26 meV of the edge, uncorrected for the cell's charge, and a point charge's Sommerfeld factor at HSE06's harmonic mean mass. That analysis is by our own code. There is no spin–orbit coupling, dispersion term, vibrational entropy or narrowing of the gap by vibrations.", "lab_check": {"result": "This kind missed most of the marks that were set before it was compared with measurements. Only its levels passed. The figures are HSE06's, mostly for Si, Ge and GaN, and no gate oxide or silicon nitride was checked.", "levels": "Passed in HSE06 and DD-r²SCAN, and missed in the other two. 55 of 57 were found, and missed by 0.13 eV on average (10% of the gap), and by up to 0.67. DD-r²SCAN's missed by 0.13, HISS's by 0.18 and r²SCAN's by 0.28. Differences within a host missed by 0.14 eV, which is 90% of their mean size, though those over 0.2 eV had the right sign in 93% of pairs. The only three in oxides (Ga₂O₃ and ZnO) were all about 0.4 eV too shallow (34 to 71% of their depth). HSE06's gaps of GaN and AlN are 8% too narrow, and the other hybrids' 5 to 16% too wide. Oxides' gaps may be further off.", "relaxation_energies": "Missed. 20 were too large by 0.17 eV on average (53% of the measured mean), as an offset and not a factor, and the other hybrids' were larger still. In GaN about 0.07 eV of that comes from how the measured ones are defined. Changes within a host were good to 28%, and those over 0.1 eV had the right sign in 96% of pairs. Ten phonon energies were 37% too low, largely as they leave out the ions beyond the cell.", "light": "Missed. All 16 energies were too low, by 0.45 eV on average (17%; DD-r²SCAN's missed by 12% and HISS's by 11%) and by up to 1.3 in ZnO, though changes over 0.2 eV within a host all had the right sign. Ten widths in GaN were within 11% on average, but their order was unreliable.", "cross_sections": "Missed badly. 30 of 44 got a value. The 16 that release under three times their relaxation energy were off by a median factor of 10, and by up to 10⁵. The other 14 were off by a median factor of about 6,000, and by up to 10¹⁰ or more, nearly all too low, as were all 7 at attractive centres.", "barriers": "Missed. The cross-sections' own had a value for only 11, which missed by 0.02 eV on average, or as much as their size. Of the 16 classical barriers on the curves, 8 were under 0.1 eV, and the rest were 0.12 to 2.3 eV. So a high barrier or a small cross-section here doesn't show that the real capture is slow."}, "known_error": "A random sample, of 69 levels of 25 defects, was repeated in HSE06 in a cell about twice as large, at one k-point. In gaps over 2 eV the levels moved by 0.3% of the gap on average, the relaxation energies by 1.5% of their mean and the barriers by 5% of theirs. In narrower gaps those were 1.3%, 7% and 27%, the last mostly in a few cases. Cross-sections typically moved under twofold, but at worst by over 10⁵ (in Ge). By the later, fuller set of those repeats, about one in nine distances between the minima, and one in seven Huang–Rhys factors, moved by 10% or more. Searching 26 crossings in all coordinates changed their barriers by about 20% of their mean, and lowered 5 by over 0.1 eV. In a small cell, VASP's HSE06 repeated 172 sums of the two relaxation energies to 0.3% of their mean in the wider gaps, and to 0.5% in the narrower. In one more it ended in another electronic state, and was 55% higher. A barrier that rests on an extended curve is rough. Searching 61 defects again, with three times the random moves, found a lower state at 7 of their 183 stable charges (4%).", "definitions": "Q is the mass-weighted distance along the straight line from the higher charge's minimum (x = 0) to the lower's (x = 1). A charge's relaxation energy is its energy at the other's structure above its own minimum. Its phonon energy is from the cell's curvature along Q about that minimum, and its Huang–Rhys factor counts the phonons in its relaxation. A barrier on the curves is the least classical energy at which the two states meet, with the carrier at its band's edge. Tunnelling or a crossing off the line can make a real activation energy far lower, and a repulsive centre's field adds to it. Marcus's is (released − λ)²/4λ, for the mean relaxation energy λ, where the two are within twofold. A capture is inverted if it releases more than the final charge's relaxation energy. Light's energies are vertical ones, between the level and that band's edge. They're given where they lie in the gap and both charges keep the carrier on the defect, and don't show that it glows. A width is at half height, for a Gaussian. It takes one vibration along the line for all those in the cell, and so is narrower than they would give wherever soft and stiff ones both take part. A cross-section is for direct capture by many phonons alone, into one final structure, and is the coefficient over √(3kT/m), with the density-of-states mass. It leaves out capture through excited or hydrogen-like states, other vibrations, Auger capture and light, so a real one can be far larger. The carrier is taken to be in its band, though many oxides trap holes by themselves. A host's atom between the sites, with an empty site beside it, has sometimes just swung aside by about 1 Å, with its bonds whole. A small v is a vacancy.", "notes_with_values_in_HSE06_unless_they_name_another_method": ["Some of these results are doubtful; see the notes after them."], "band_gap_eV": {"HSE06": 3.14, "DD-r²SCAN": 3.5, "HISS": 3.68, "r²SCAN": 2.61}, "level_above_valence_band_eV": {"HSE06": 1.42, "DD-r²SCAN": 1.58, "HISS": 1.72, "r²SCAN": 1.08}, "distance_between_the_minima_u½Å": {"HSE06": 0.92, "DD-r²SCAN": 0.92, "HISS": 0.94, "r²SCAN": 0.88}, "longest_move_of_an_atom_Å": {"HSE06": 0.08, "DD-r²SCAN": 0.08, "HISS": 0.09, "r²SCAN": 0.07}, "part_of_each_relaxation_energy_from_ions_beyond_the_cell_eV": 0.09, "states": [{"charge": 0, "net_spin_μB": 1, "structure_in_HSE06": "One Si lies on a 4-fold site of C, with 3 Si at 2.17 to 2.18 Å and 1 Sc at 2.52 Å. One Sc lies 0.75 Å from a 4-fold site of Si, with 4 C at 2.07 to 2.28 Å and 4 Si at 2.52 to 2.63 Å. Those two atoms are 2.52 Å apart.", "relaxation_energy_eV": {"HSE06": 0.37, "DD-r²SCAN": 0.38, "HISS": 0.41, "r²SCAN": 0.35}, "phonon_energy_meV": {"HSE06": 53, "DD-r²SCAN": 54, "HISS": 55, "r²SCAN": 53}, "Huang_Rhys_factor": {"HSE06": 6.1, "DD-r²SCAN": 6.2, "HISS": 6.6, "r²SCAN": 5.6}}, {"charge": -1, "net_spin_μB": 0, "structure_in_HSE06": "One Si lies on a 4-fold site of C, with 3 Si at 2.16 Å and 1 Sc at 2.42 Å. One Sc lies 0.72 Å from a 4-fold site of Si, with 4 C at 2.09 to 2.34 Å and 4 Si at 2.42 to 2.66 Å. Those two atoms are 2.42 Å apart.", "relaxation_energy_eV": {"HSE06": 0.38, "DD-r²SCAN": 0.39, "HISS": 0.42, "r²SCAN": 0.36}, "phonon_energy_meV": {"HSE06": 55, "DD-r²SCAN": 56, "HISS": 57, "r²SCAN": 55}, "Huang_Rhys_factor": {"HSE06": 6.1, "DD-r²SCAN": 6.2, "HISS": 6.6, "r²SCAN": 5.7}}], "electron_capture": {"reaction": "Sc_Si–Si_C(0) + e⁻ → Sc_Si–Si_C(-1)", "centre": "neutral", "energy_released_eV": {"HSE06": 1.72, "DD-r²SCAN": 1.92, "HISS": 1.96, "r²SCAN": 1.53}, "Marcus's_barrier_eV": {"HSE06": 1.19, "DD-r²SCAN": 1.52, "HISS": 1.43, "r²SCAN": 0.98}, "emitted_light_eV": {"HSE06": 1.34, "DD-r²SCAN": 1.53, "HISS": 1.54, "r²SCAN": 1.17}, "its_width_at_0_K_eV": {"HSE06": 0.38, "DD-r²SCAN": 0.39, "HISS": 0.4, "r²SCAN": 0.38}, "absorbed_light_that_frees_the_carrier_eV": {"HSE06": 2.09, "DD-r²SCAN": 2.3, "HISS": 2.37, "r²SCAN": 1.88}, "doubts_on_the_cross_section": "In HSE06 the capture releases over three times its relaxation energy, where one vibration gives far too little, and other routes usually take over.", "direct_multiphonon_cross_section_at_300_K_cm²": {"HSE06": 2e-22, "DD-r²SCAN": 7.2e-24, "HISS": 1.2e-23, "r²SCAN": 2.8e-21}, "its_range_among_the_hybrids_in_decades": 1.4, "in_HSE06": {"coupling_eV_per_u½Å": 0.019, "coupling_taken_at": "Sc_Si–Si_C(-1)", "Sommerfeld_factor_at_300_K": 1.0, "coefficient_at_300_K_cm³_per_s": 4e-15, "cross_section_cm²": {"150 K": 1.1e-22, "450 K": 6.3e-22}, "its_activation_energy_near_300_K_eV": 0.05}}, "hole_capture": {"reaction": "Sc_Si–Si_C(-1) + h⁺ → Sc_Si–Si_C(0)", "centre": "attractive", "energy_released_eV": {"HSE06": 1.42, "DD-r²SCAN": 1.58, "HISS": 1.72, "r²SCAN": 1.08}, "barrier_rests_on_an_extended_curve_in": "HSE06, DD-r²SCAN, HISS and r²SCAN", "Marcus's_barrier_eV": {"HSE06": 0.71, "DD-r²SCAN": 0.92, "HISS": 1.02, "r²SCAN": 0.37}, "emitted_light_eV": {"HSE06": 1.05, "DD-r²SCAN": 1.2, "HISS": 1.31, "r²SCAN": 0.73}, "its_width_at_0_K_eV": {"HSE06": 0.37, "DD-r²SCAN": 0.38, "HISS": 0.39, "r²SCAN": 0.36}, "absorbed_light_that_frees_the_carrier_eV": {"HSE06": 1.8, "DD-r²SCAN": 1.97, "HISS": 2.14, "r²SCAN": 1.44}, "doubts_on_the_cross_section": "In HSE06 the capture releases over three times its relaxation energy, where one vibration gives far too little, and other routes usually take over. With the coupling at Sc_Si–Si_C(-1) instead, HSE06 gives 2.1e-19 cm². An attractive centre often captures much faster through its hydrogen-like states.", "direct_multiphonon_cross_section_at_300_K_cm²": {"HSE06": 1.8e-20, "DD-r²SCAN": 1.5e-21, "HISS": 3.7e-22, "r²SCAN": 1.5e-18}, "its_range_among_the_hybrids_in_decades": 1.7, "in_HSE06": {"coupling_eV_per_u½Å": 0.0035, "coupling_taken_at": "Sc_Si–Si_C(0)", "Sommerfeld_factor_at_300_K": 13.0, "coefficient_at_300_K_cm³_per_s": 1.6e-13, "cross_section_cm²": {"150 K": 1.9e-20, "450 K": 2.9e-20}, "its_activation_energy_near_300_K_eV": 0.02}}, "agreement_between_methods": {"the_level_lies": {"in the gap's lower half": "HSE06, DD-r²SCAN, HISS and r²SCAN"}, "the_lower_barrier_on_the_curves_is": {"the hole's": "HSE06, DD-r²SCAN, HISS and r²SCAN"}, "the_electron's_capture_is": {"inverted": "HSE06, DD-r²SCAN, HISS and r²SCAN"}, "the_hole's_capture_is": {"inverted": "HSE06, DD-r²SCAN, HISS and r²SCAN"}, "range_of_λ_among_the_hybrids_as_percent_of_its_mean": 10}, "atoms_in_HSE06": {"orbital_that_takes_the_carrier": "By Löwdin's projections at x = 0.5 and one k-point, which can make like atoms differ, it has 48% on Si1 (mostly p) and 16% on Sc1 (mostly d), and 4% on the half of the atoms that is furthest from the defect.", "bonds_and_near_distances_that_change_most_Å_from_0_to_-1": ["Si1–Sc1 2.524 → 2.416", "C4–Sc1 2.283 → 2.343", "Si7–C2 1.861 → 1.832", "Si6–C1 1.861 → 1.832", "Si5–C3 1.861 → 1.833", "Si5–Sc1 2.630 → 2.657"], "columns": "atom | place at x = 0, in Å from the defect's middle | move to x = 1, in Å | moments at x = 0 and 1, in μB", "nearest_atoms": ["Si1 | -0.01 -0.01 1.26 | 0.00 0.00 -0.08 | 0.38 0.00", "Sc1 | 0.01 0.01 -1.26 | 0.00 0.00 0.03 | 0.19 0.00", "C1 | -1.80 1.02 -1.20 | -0.02 0.01 -0.05 | 0.03 0.00", "C2 | -0.01 -2.06 -1.20 | 0.00 -0.02 -0.05 | 0.03 0.00", "C3 | 1.80 1.04 -1.21 | 0.02 0.01 -0.04 | 0.03 0.00", "Si2 | 0.00 2.02 2.04 | 0.00 -0.06 0.02 | 0.04 0.00", "Si3 | 1.76 -1.01 2.04 | -0.05 0.03 0.02 | 0.04 0.00", "Si4 | -1.77 -1.02 2.04 | 0.05 0.03 0.02 | 0.03 0.00", "C4 | 0.00 0.00 -3.54 | 0.00 0.00 -0.03 | 0.01 0.00", "Si5 | 1.67 0.96 -3.06 | -0.01 0.00 -0.01 | 0.01 0.00", "Si6 | -1.67 0.95 -3.06 | 0.00 0.00 -0.02 | 0.01 0.00", "Si7 | -0.01 -1.92 -3.06 | 0.00 0.00 -0.01 | 0.01 0.00"]}, "curves_in_HSE06": {"columns": "x | Q in u½Å | the cell's energy in eV above its own minimum, of Sc_Si–Si_C(0) | of Sc_Si–Si_C(-1). Brackets mark a point that the curve leaves out, as one charge's electrons are changing their state there or before it, and a dash one that wasn't obtained.", "points": ["-3.09 | -2.83 | 2.592 | 4.432", "-2.25 | -2.07 | 1.396 | 2.906", "-1.47 | -1.35 | 0.597 | 1.720", "-0.70 | -0.65 | 0.139 | 0.841", "0.00 | 0.00 | 0.000 | 0.296", "0.25 | 0.23 | 0.018 | 0.168", "0.50 | 0.46 | 0.071 | 0.075", "0.75 | 0.69 | 0.159 | 0.019", "1.00 | 0.92 | 0.283 | 0.000", "1.68 | 1.54 | 0.804 | 0.144", "2.39 | 2.19 | (1.520) | 0.608", "3.09 | 2.83 | – | 1.408", "3.81 | 3.49 | – | 2.610"]}, "host_crystal": {"primitive_cell_Å": ["3.0779 0.0000 0.0000", "-1.5390 2.6655 0.0000", "0.0000 0.0000 10.0772"], "supercell_matrix": [[0, 4, 0], [2, -1, -1], [-5, -2, 0]], "nearest_image_Å": 12.3, "means_over_directions_in_r²SCAN": {"optical_permittivity": 6.64, "static_permittivity": 10.0, "mean_longitudinal_optical_phonon_meV": 121}, "masses_of_one_band_and_valley_in_HSE06": {"electron": {"density_of_states": 0.35, "harmonic_mean": 0.34}, "hole": {"density_of_states": 1.6, "harmonic_mean": 0.68}}}, "notes_on_the_results": {"notes_with_values_in_HSE06_unless_they_name_another_method": ["In the search for starts this pair at -1 lay above its separated parts at every Fermi level, so there it isn't bound, and would last only while they can't move."]}, "run_times": ["HSE06 relaxation and search for lower electronic states in our DFT code, 3 runs (160 atoms): 22 to 30 s each on one H100.", "HSE06 in our DFT code: both charges' relaxations, the points of both curves, and the searches for lower electronic states (160 atoms): 186 s on one H100.", "HSE06 relaxation of the perfect supercell, and band edges in the primitive cell, in our DFT code (160 atoms): 12 s on one H200.", "HSE06 electron–phonon couplings with the band edges in our DFT code (160 atoms): 106 s on one H100.", "DD-r²SCAN in our DFT code: both charges' relaxations, the points of both curves, and the searches for lower electronic states (160 atoms): 205 s on one H100.", "DD-r²SCAN relaxation of the perfect supercell, and band edges in the primitive cell, in our DFT code (160 atoms): 15 s on one H100.", "HISS in our DFT code: both charges' relaxations, the points of both curves, and the searches for lower electronic states (160 atoms): 198 s on one H100.", "HISS relaxation of the perfect supercell, and band edges in the primitive cell, in our DFT code (160 atoms): 33 s on one H200.", "r²SCAN in our DFT code: both charges' relaxations, the points of both curves, and the searches for lower electronic states (160 atoms): 759 s on 32 vCPUs (Intel Xeon 6975P-C).", "r²SCAN relaxation of the perfect supercell, and band edges in the primitive cell, in our DFT code (160 atoms): 17 s on 32 vCPUs (AMD EPYC)."]}